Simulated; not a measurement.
{"what": "The least recoil energy that knocks S off a surface, as in sputtering and in the ion step of plasma atomic layer etching", "surface": "bare monoclinic HfO₂(-111), then modified (O replaced by S: 4 in the cell, or 3.1 per nm²)", "kick": "It's given to the S atom, along the outward normal.", "series": "Other records change the material, its ending, the modifier, its coverage, the kicked atoms or the angle.", "method": "Born–Oppenheimer molecular dynamics in plane-wave PAW DFT, with r²SCAN in VASP, a cutoff of 400 eV and no dipole correction. It has Γ alone, Gaussian smearing of 0.08 eV, whose free energy it follows, and the PAW files Hf_pv, O and S.", "search": "The kicked atoms are given one common velocity, and the rest start still, at 0 K. Velocity Verlet moves them on VASP's forces, with no thermostat and a time step that keeps each move under about 0.1 Å. As bonds stretch, the electrons are solved again from spin-polarised starts, and a lower state is taken. A trial near the threshold then goes back to about where that state became the lower. The energy that it still gains is added to the outward motion of the kicked atoms and their ligands. A trial ends once the leading atom has turned back, or has come clear, with whatever it carries, by 2.5 Å more than the covalent radii's sum and at least 4 Å, or by 0.8 Å less once it's over the whole slab and pulled by under 0.2 eV/Å. One that does neither in 1.6 ps or 700 steps, or that nears the slab's next image, counts as not leaving. One that is clear counts as leaving if it has energy to spare. That is its kinetic energy along the normal, less the binding that remains and the numerical drift of the total energy, of which a hot molecule, or one with atoms that weren't kicked, is charged only its rise's share. The binding comes from the slab and the fragment calculated apart, each neutral and as it stands. Kicks are tried until one that takes it off and one that doesn't lie within 6%. That assumes that a stronger kick never does less, which can fail where the atom runs into others or can take them with it. Where that seemed likely, a weaker kick was tried too.", "limits": "This is one site and one direction, and counts only the first flight. What leaves is taken to be neutral, and the electrons stay in their lowest state that was found. Their total spin is free to change, which a real flight may be too quick for, and would then cost more. There are no vibrations, which would spread the threshold, and no spin–orbit coupling, which would lower it for a heavy open-shell atom. It isn't the ion energy at which sputtering begins, since an ion passes on only part of its energy, and that has to be turned outwards.", "check_against_measurements": "Three thresholds in r²SCAN were checked against electron-beam damage. A threshold's largest part is the energy to free an atom, which was checked by 24 elements' cohesive energies, without zero-point or spin–orbit terms. In r²SCAN those are a mean of 0.36 eV (6%) off, and the differences between elements 0.51 eV (25%), of which 94% have the right sign. The three thresholds meet the marks that were set beforehand, and those differences miss theirs, of 20%. Neither check has a surface of this sort, so it's unchecked.", "slab": "Hf₃₆O₆₈S₄, over 131 Å². The slab was cut from the bulk crystal, with 3 trilayers, of which the lowest is held. Its back is bare and relaxed. The modified layer is the lowest, in r²SCAN+rVV10 in our DFT code, of those that learned potentials proposed after 6,014 trial structures. A plasma leaves a layer that is less ordered, and often thicker. Its lattice is r²SCAN+rVV10's, from our DFT code. Its free atoms were relaxed in r²SCAN in VASP, to a largest force of 0.04 eV/Å.", "threshold_in_r²SCAN": {"eV": 7.77, "between_eV": [7.549, 7.964], "found": "where the spare energy vanishes, by interpolation", "the_S_leaves_just_above_it_as": "S", "ratio_to_the_frozen_removal_energy": 1.09}, "the_kicked_atoms": {"about": "In r²SCAN, before the kick. Bonds are judged by distance, up to 1.25 times the covalent radii's sum, but none is counted between a compound's cations, and only one for an H on a non-metal. Bader's charges scatter by about 0.1 e between like atoms.", "kicked_mass_Da": 32.1, "depth_of_the_S_under_the_highest_atom_Å": 0.0, "bonds_to_the_rest_Å": {"S–Hf": [2.44, 2.45]}, "Bader_charges_e": {"the_kicked_S": -1.07, "mean_of_the_atoms_that_hold_it": {"Hf": 2.48}}, "the_slab's_gap_on_these_k_points_eV": 2.93}, "frozen_removal_energy": {"about": "The energy to take the kicked atoms far away with every atom frozen, theirs and the slab's, as single points on the r²SCAN structure. The slab and the free atoms are each neutral, and each the lowest that a few starting spins led to. The other methods start from r²SCAN's electronic states, and only rVV10 has long-range dispersion. Nothing relaxes, so it's more than a desorption energy.", "eV": {"r²SCAN": 7.14, "r²SCAN+rVV10": 7.3, "PBEsol": 7.31, "RPBE": 6.5, "HSE06": 7.01}, "the_methods": "agree that it costs energy", "spread_eV": 0.81, "spread_%_of_r²SCAN's": 11.3, "moments_in_r²SCAN_μB": {"free S": 2, "the slab that is left": 0.0}}, "trials_in_r²SCAN": [{"kick_eV": 7.549, "outcome": "S comes clear, but would fall back", "after_fs": 141, "steps_calculated": 57, "highest_rise_Å": 3.88, "kinetic_energy_along_the_normal_eV": 0.24, "binding_that_remains_eV": 0.55, "spare_eV": -0.27, "gained_by_changes_of_spin_state_eV": 0.01, "drift_of_the_total_energy_%_of_the_kick": -0.5}, {"kick_eV": 7.964, "outcome": "S leaves", "after_fs": 111, "steps_calculated": 48, "highest_rise_Å": 3.84, "kinetic_energy_along_the_normal_eV": 0.72, "binding_that_remains_eV": 0.53, "spare_eV": 0.24, "gained_by_changes_of_spin_state_eV": 0.02, "drift_of_the_total_energy_%_of_the_kick": -0.6}, {"kick_eV": 10.3, "outcome": "S leaves", "after_fs": 68, "steps_calculated": 44, "highest_rise_Å": 3.74, "kinetic_energy_along_the_normal_eV": 3.31, "binding_that_remains_eV": 0.51, "spare_eV": 2.77, "gained_by_changes_of_spin_state_eV": 0.04, "drift_of_the_total_energy_%_of_the_kick": 0.2}], "the_slowest_flight_that_left": {"about": "In r²SCAN, after the kick of 7.964 eV. The rise, the kinetic energy and the pull are along the normal, for the centre of mass of the kicked atoms with any ligands that hung on them, less any that have broken away. Their moment is that within the PAW spheres, which hold only part of it.", "columns": ["fs", "rise_Å", "kinetic_energy_eV", "the_cell's_potential_energy_eV", "pull_back_eV_per_Å", "moment_μB"], "rows": [[7.99, 0.54, 6.69, 1.28, 3.8, 0.0], [17.16, 1.07, 4.56, 3.33, 3.89, 0.0], [26.46, 1.51, 3.0, 4.82, 3.16, 0.0], [40.28, 2.03, 1.94, 5.79, 1.41, 0.48], [56.77, 2.55, 1.39, 6.16, 0.87, 0.75], [74.75, 3.03, 1.04, 6.5, 0.58, 0.8], [95.75, 3.52, 0.82, 6.74, 0.35, 0.84]], "hardest_pull_eV_per_Å": 4.1, "at_a_rise_of_Å": 0.8, "as_S_comes_clear": {"angle_from_the_normal_deg": 25, "kinetic_energy_of_its_sideways_motion_eV": 0.16, "kinetic_energy_of_the_slab_eV": 0.21, "largest_move_of_an_atom_of_the_slab_Å": 0.42}}, "least_energy_of_a_particle_that_could_give_the_kick": {"about": "By the kinematics of one elastic head-on collision, from the r²SCAN threshold. They hold only for one direct hit from behind the atom, as by an electron that has crossed a thin foil, and aren't thresholds for a plasma's ions.", "an_ion_eV": {"He": 19.7, "Ne": 8.19, "Ar": 7.86, "Kr": 9.7, "Xe": 12.3}, "an_electron_keV": 103.0}, "tests_of_the_method": {"The frozen removal energy in r²SCAN on a shifted 2×2 mesh": {"eV": 7.16, "difference_eV": 0.02, "difference_%": 0.3}}, "structure": {"about": "In Å, with atoms counted from 0.", "cell": [[11.87, 0.0, 0.0], [-4.945, 11.033, 0.0], [0.0, 0.0, 23.4]], "symbols": ["O", "O", "O", "O", "O", "O", "O", "O", "O", "Hf", "Hf", "Hf", "O", "O", "O", "Hf", "Hf", "Hf", "Hf", "Hf", "Hf", "O", "O", "O", "Hf", "Hf", "Hf", "O", "O", "O", "O", "O", "O", "O", "O", "O", "O", "O", "O", "O", "O", "O", "O", "O", "O", "Hf", "Hf", "Hf", "O", "O", "O", "Hf", "Hf", "Hf", "Hf", "Hf", "Hf", "O", "O", "O", "Hf", "Hf", "Hf", "O", "O", "O", "O", "O", "O", "O", "O", "O", "O", "O", "O", "O", "O", "O", "O", "O", "O", "Hf", "Hf", "Hf", "O", "O", "O", "Hf", "Hf", "Hf", "Hf", "Hf", "Hf", "O", "O", "O", "Hf", "Hf", "Hf", "O", "O", "O", "O", "S", "O", "S", "S", "S"], "positions": [[-3.286, 10.529, 2.0], [2.319, 6.852, 2.0], [7.924, 3.174, 2.0], [4.985, 4.093, 2.448], [10.59, 0.416, 2.448], [-0.62, 7.771, 2.448], [4.385, 0.5, 2.553], [5.045, 7.855, 2.553], [-1.22, 4.177, 2.553], [-1.768, 9.662, 2.904], [3.837, 5.984, 2.904], [9.442, 2.306, 2.904], [2.559, 4.306, 2.949], [8.164, 0.628, 2.949], [-3.046, 7.983, 2.949], [3.79, 2.556, 3.16], [4.451, 9.911, 3.16], [-1.815, 6.234, 3.16], [0.645, 3.773, 3.445], [6.25, 0.095, 3.445], [6.91, 7.45, 3.445], [1.771, 1.988, 3.136], [2.431, 9.343, 3.136], [8.036, 5.665, 3.136], [0.579, 0.316, 3.425], [1.239, 7.671, 3.425], [6.844, 3.994, 3.425], [5.826, 2.098, 3.943], [6.486, 9.454, 3.943], [0.221, 5.776, 3.943], [0.09, 9.564, 4.154], [5.695, 5.886, 4.154], [-0.571, 2.208, 4.154], [-2.697, 10.416, 4.492], [2.908, 6.738, 4.492], [8.513, 3.06, 4.492], [3.734, 2.884, 5.123], [4.395, 10.246, 5.124], [-1.876, 6.554, 5.123], [1.026, 3.84, 5.498], [6.631, 0.16, 5.495], [7.291, 7.523, 5.491], [0.232, 0.278, 5.74], [0.889, 7.627, 5.734], [6.498, 3.95, 5.733], [5.485, 2.023, 6.02], [6.139, 9.38, 6.021], [-0.119, 5.705, 6.023], [4.216, 0.429, 6.217], [4.876, 7.784, 6.207], [-1.377, 4.101, 6.254], [0.37, 9.594, 6.27], [5.978, 5.92, 6.268], [-0.286, 2.246, 6.299], [-2.67, 10.88, 6.49], [2.937, 7.203, 6.499], [8.541, 3.526, 6.497], [-1.577, 9.033, 6.539], [4.043, 5.346, 6.545], [9.65, 1.67, 6.564], [2.782, 3.77, 6.728], [8.379, 0.082, 6.732], [-2.835, 7.446, 6.724], [1.764, 1.838, 7.081], [2.426, 9.184, 7.076], [8.033, 5.513, 7.07], [1.609, 5.596, 7.243], [7.217, 1.916, 7.237], [-4.005, 9.274, 7.248], [4.52, 2.878, 7.615], [5.165, 10.225, 7.622], [-1.096, 6.595, 7.599], [0.364, 10.037, 8.289], [5.981, 6.397, 8.281], [-0.266, 2.669, 8.372], [-2.374, 10.857, 8.626], [3.239, 7.141, 8.623], [8.846, 3.49, 8.623], [2.503, 3.743, 8.809], [8.079, 0.063, 8.812], [-3.128, 7.431, 8.816], [1.44, 1.746, 9.307], [2.042, 9.14, 9.335], [7.636, 5.486, 9.327], [0.183, 0.145, 9.559], [0.856, 7.486, 9.636], [6.455, 3.828, 9.576], [1.927, 5.699, 9.345], [7.535, 2.034, 9.332], [-3.688, 9.395, 9.337], [4.458, 3.178, 9.598], [5.097, 10.534, 9.603], [-1.163, 6.864, 9.58], [5.678, 1.508, 9.83], [6.321, 8.872, 9.853], [0.015, 5.183, 9.664], [-0.498, 10.889, 9.876], [5.085, 7.219, 9.869], [-1.232, 3.581, 9.867], [3.288, 1.651, 10.242], [3.904, 9.02, 10.257], [-2.367, 5.367, 10.265], [6.652, 6.371, 10.726], [-1.863, 8.981, 11.016], [1.063, 10.046, 10.731], [9.313, 1.602, 11.014], [3.757, 5.293, 11.022], [0.549, 2.763, 11.344]], "held_atoms": [0, 1, 2, 3, 4, 5, 6, 7, 8, 9, 10, 11, 12, 13, 14, 15, 16, 17, 18, 19, 20, 21, 22, 23, 24, 25, 26, 27, 28, 29, 30, 31, 32, 33, 34, 35], "kicked_atoms": [107], "direction_of_the_kick": [0, 0, 1], "moves_of_over_0.2_Å_by_the_end_of_the_trial_at_7.964_eV": {"O 95": [0.09, -0.06, 0.4], "S 107": [-0.71, 0.32, 3.84]}}, "run_times": ["r²SCAN relaxation in VASP (108 atoms): 609 s on 32 vCPUs (AMD EPYC).", "single point in VASP (r²SCAN), 7 runs (107 to 108 atoms): 74 to 1,553 s each on 32 vCPUs (AMD EPYC, Intel Xeon).", "single points of a free atom or molecule in VASP, in several spin states (r²SCAN) (1 atoms): 117 s on 16 vCPUs (AMD EPYC).", "a leg of a r²SCAN trajectory in VASP, 7 runs (108 atoms): 1,994 to 4,819 s each on 32 vCPUs (AMD EPYC, Intel Xeon).", "single points in VASP (r²SCAN, r²SCAN+rVV10, PBEsol, RPBE), 2 runs (107 to 108 atoms): 195 to 229 s each on 32 vCPUs (AMD EPYC).", "single points of a free atom or molecule in VASP, in several spin states (r²SCAN, r²SCAN+rVV10, PBEsol, RPBE) (1 atoms): 101 s on 16 vCPUs (AMD EPYC).", "r²SCAN single point in VASP, with Bader's charges by critic2 (108 atoms): 177 s on 32 vCPUs (AMD EPYC).", "single points in VASP (r²SCAN, HSE06), 2 runs (107 to 108 atoms): 982 to 1,151 s each on 32 vCPUs (AMD EPYC, Intel Xeon).", "single points of a free atom or molecule in VASP, in several spin states (r²SCAN, HSE06) (1 atoms): 87 s on 16 vCPUs (AMD EPYC)."]}